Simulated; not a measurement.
{"step": "TiCp2* → Ti(cyclo[CCHCHCHCH])(Cp)* + H*", "abbreviations": {"Cp": "cyclopentadienyl, C5H5"}, "face": "TiSi(210)", "about": "Part of a network of reactions for the thermal atomic layer deposition of TiSi on itself. The slab was cut from the crystal at rev-vdW-DF2's lattice (a = 6.520, b = 3.632, c = 4.994 Å), and is 8.2 Å thick, with its lowest 56% of atoms held and Si outermost. In rev-vdW-DF2 it had the lowest surface energy of 38 endings of 9 low-index faces that aren't polar, each in its smallest cell, at chemical potentials midway between those of the film's equilibria with its two neighbouring solids. In rev-vdW-DF2's tests of this slab with Cl, CO and an adatom, a finer k-mesh than the energies' moved an energy of adsorption by up to 0.005 eV (0.3%), a wider cell (where the site was the same) by 0.006 eV (0.4%), and more held layers by 0.03 eV (1.6%), where the percentages are of those energies' mean size.", "method": "Plane-wave PAW DFT in our DFT code. rev-vdW-DF2 made the structures and vibrations, from starts that learned potentials proposed, and r²SCAN+rVV10, optB88-vdW and RPBE are single points on those structures. optB88-vdW is close kin to rev-vdW-DF2, so their agreement shows little, and RPBE has no dispersion, so it binds large fragments too weakly. A star marks what is adsorbed. Each fragment is alone in its cell on a clean face, where a film that grows is crowded and rough. Energies are electronic, with no zero-point energy unless they say so. The slab is Ti64Si64, with its lowest 72 atoms held, in a cell of 1.95 nm² by 27.5 Å, with a dipole correction. Its k-mesh is 2×2 shifted for structures and 2×2 shifted for energies, which are extrapolated from a Gaussian smearing of 0.2 eV. Each energy had a search for lower electronic states. rev-vdW-DF2's also tested for a magnet, and the other methods have spin only where it found one. Wavenumbers are with the slab held still, so by the reduced mass the stretch of a bond to one of its atoms is too low, by up to about half where that atom is much the lighter. Reactants and products are each at their lowest found, and apart, from runs that aren't among those timed here. Atoms count as bonded within 1.22 times the sum of their covalent radii plus 0.1 Å, and hollows of different stacking aren't told apart.", "search": "The learned potential PET-MAD began 18 scans and 40 guesses with the bonds half made, and refined the lowest, which it also tried at 24 other places. Another learned potential climbed from 32 copies of the lowest tops. DFT tried 4 of the lowest paths, and a lower one may exist. Moves between sites and conformers are taken to be faster than the step. One calculator jumped between all these structures, which is the likely cause of any warning on its trajectory's energy.", "known_errors": ["Against 15 barriers of small molecules on Ru, Rh, Ir and NiAl, derived from measurements (three are those of functionals that match molecular beams, one of them RPBE), the mean absolute error was 0.41 eV (46% of the mean size) in rev-vdW-DF2, 0.50 (55%) in r²SCAN+rVV10, 0.35 (39%) in optB88-vdW and 0.16 (18%) in RPBE. On average rev-vdW-DF2 put the 7 from the gas 0.56 eV (77%) too low, the 5 splittings on the surface 0.29 eV (31%) too low and the 3 recombinations 0.28 eV (22%) too high. In rev-vdW-DF2, 29 differences between them of over 0.2 eV (0.87 on average) were 58% off, and 86% had the right sign. So rev-vdW-DF2 missed our pass mark (0.2 eV and 25%, with differences under 50% off and 85% right in sign). RPBE met it. Trends between faces are barely tested. No measured case had a halogen, a precursor or a large ligand, or was on Mo or a silicide.", "In all 26 whole reactions that were checked against tabulated enthalpies (of metal halides, carbonyls and RuO₄), all four methods put the way from the gaseous precursor to the film too far uphill, by a mean 1.6 to 1.9 eV a molecule (47% to 57% of the mean size). Their spread doesn't show this error, and how it's shared among the steps is unknown.", "A random 162 steps were searched again on PET-MAD alone, about three times as hard and from another seed. In rev-vdW-DF2 its top was over 0.1 eV lower (about 14% of a typical barrier) in 24, and that much higher in 11. Only 10 of the lower ones were converged saddles that lead to the products, and those were at most 0.5 eV lower.", "As a test of the program alone, VASP made r²SCAN+rVV10 single points on the same structures for 1099 steps of smaller fragments without spin. Its barriers differed from our DFT code's by a mean 0.004 eV (0.6% of their mean size), and by at most 0.03."], "outcome": "The top is a saddle that was converged on DFT's forces, with a negative curvature along its mode. DFT relaxations from its two sides gave the structures before and after it. Those could stop at 0.05 eV/Å, so either may be a shelf and no true minimum.", "top_above_the_reactants_eV": {"rev-vdW-DF2": 0.65, "r²SCAN+rVV10": 0.57, "optB88-vdW": 0.6, "RPBE": 0.35, "range": "0.30 eV, 55% of their mean size (0.08 eV without RPBE)"}, "reaction_energy_eV": {"rev-vdW-DF2": -0.36, "r²SCAN+rVV10": -0.32, "optB88-vdW": -0.27, "RPBE": -0.15, "range": "0.21 eV, 76% of their mean size (0.09 eV without RPBE)", "signs": "agree"}, "rates": {"about": "By transition-state theory, at kT/h over the highest in free energy of the top and the two sides, with no tunnelling, diffusion or count of equivalent paths. Where two fragments meet, a constant is per site, and is to be multiplied by both coverages. The adsorbate's atoms vibrate harmonically on a rigid slab, with imaginary modes and those under 50 cm⁻¹ raised to that, which understates the entropy of what is loosely bound.", "°C": [200, 300, 400], "forward": {"rev-vdW-DF2_zero_point_change_to_the_top_eV": -0.17, "rev-vdW-DF2_prefactor_over_the_top_at_300_°C_per_s": "5.9e+13", "log10_rate_constant_per_s": {"rev-vdW-DF2": [8.5, 9.5, 10.2], "r²SCAN+rVV10": [9.4, 10.3, 10.9], "optB88-vdW": [9.1, 10.0, 10.6], "RPBE": [11.8, 12.2, 12.5], "range": [3.3, 2.7, 2.3], "range_without_RPBE": [0.9, 0.8, 0.7]}}, "backward": {"rev-vdW-DF2_zero_point_change_to_the_top_eV": -0.03, "rev-vdW-DF2_prefactor_over_the_top_at_300_°C_per_s": "7.3e+13", "log10_rate_constant_per_s": {"rev-vdW-DF2": [3.3, 5.2, 6.6], "r²SCAN+rVV10": [4.7, 6.4, 7.6], "optB88-vdW": [4.8, 6.5, 7.6], "RPBE": [8.8, 9.8, 10.4], "range": [5.5, 4.6, 3.8], "range_without_RPBE": [1.5, 1.3, 1.0]}}}, "in_rev-vdW-DF2": {"apart": {"TiCp2*": "Ti to 2 Si and 3 Ti; C to 1 Ti (×6); H to 1 Ti", "Ti(cyclo[CCHCHCHCH])(Cp)*": "Ti to 2 Si and 2 Ti; C to 1 Si and 1 Ti; C to 1 Ti (×3); C to 2 Ti", "H*": "H to 1 Si and 2 Ti"}, "along_the_path": {"before": {"eV_against_the_top_on_the_structures_mesh": -0.57, "parting_C2–H3_Å": 1.12, "bonded": "Ti to 1 Si; C to 1 Ti; H to 1 Ti (×2)"}, "top": {"eV_against_the_top_on_the_structures_mesh": 0.0, "parting_C2–H3_Å": 1.61, "bonded": "Ti to 1 Si and 1 Ti; C to 1 Ti; H to 1 Si and 1 Ti; H to 1 Ti"}, "after": {"eV_against_the_top_on_the_structures_mesh": -0.33, "parting_C2–H3_Å": 2.46, "bonded": "Ti to 1 Si; C to 1 Ti; H to 1 Si and 2 Ti; H to 1 Ti"}}, "at_the_top": {"bonds_to_the_slab_Å": {"Ti1–Si(s)": [2.61], "Ti1–Ti(s)": [3.4], "C2–Ti(s)": [2.16], "H3–Si(s)": [1.86], "H3–Ti(s)": [1.88], "H15–Ti(s)": [2.12]}, "own_bonds_Å": {"Ti1–C2": 2.3, "Ti1–C4": 2.32, "C2–C4": 1.44, "Ti1–C6": 2.38, "C4–C6": 1.41, "Ti1–C8": 2.39, "C6–C8": 1.43, "Ti1–C10": 2.36, "C2–C10": 1.44, "C8–C10": 1.41, "Ti1–C12": 2.41, "Ti1–C14": 2.43, "C12–C14": 1.42, "Ti1–C16": 2.4, "C14–C16": 1.43, "Ti1–C18": 2.36, "C16–C18": 1.41, "Ti1–C20": 2.36, "C12–C20": 1.41, "C18–C20": 1.43}, "bader_charge_e": -0.21, "bader_charges_e": {"Ti1": 1.43, "C2": -0.47, "C4": -0.17, "C6": -0.12, "C8": -0.14, "C10": -0.15, "C12": -0.15, "C14": -0.18, "C16": -0.14, "C18": -0.13, "C20": -0.14}, "work_function_eV": {"clean": 4.58, "with_it": 3.91}, "d_band_centre_of_the_bonded_atoms_when_clean_eV": 0.99, "moment_of_the_cell_μB": 0.97, "largest_move_of_a_slab_atom_Å": 0.13, "wavenumbers_cm-1": "951i 41 47 59 67 102 115 165 183 226 249 276 297 332 352 396 510 575 583 591 629 769 775 788 798 805 815 829 830 833 847 881 890 925 963 1004 1023 1031 1034 1050 1056 1118 1125 1162 1224 1275 1329 1339 1362 1366 1391 1402 1413 1417 2887 3106 3113 3126 3128 3133 3141 3145 3157", "structure_Å": "Ti1 0.00 0.00 2.43; C2 -0.97 -2.00 1.87; H3 -1.90 -2.90 0.90; C4 -1.83 -1.37 2.83; H5 -2.84 -1.01 2.62; C6 -1.15 -1.29 4.07; H7 -1.54 -0.85 4.98; C8 0.14 -1.88 3.90; H9 0.90 -1.97 4.68; C10 0.24 -2.35 2.58; H11 1.10 -2.85 2.15; C12 -0.34 2.34 2.88; H13 -1.14 2.91 2.42; C14 0.99 2.22 2.39; H15 1.46 2.93 1.69; C16 1.73 1.41 3.30; H17 2.78 1.15 3.20; C18 0.86 1.06 4.36; H19 1.13 0.46 5.23; C20 -0.42 1.62 4.10; H21 -1.30 1.54 4.73; Ti(s) -0.92 -1.82 -0.29; Si(s) 0.78 0.05 -0.05; Si(s) -3.48 -2.76 -0.06; Ti(s) 1.58 2.54 -0.39"}}, "notes": ["Whatever has over nine atoms other than H is in a wider cell than the rest. Each energy is taken against its own cell's clean slab."], "doubts": ["Some of these results are doubtful; see the notes after them."], "notes_on_the_results": {"doubts": ["TiCp2* moves an atom of the slab by 0.76 Å, so it doesn't simply lie on the face as that was cut.", "Ti(cyclo[CCHCHCHCH])(Cp)* has a ring that lies on the slab, and holds its Ti by only one carbon, so it's well on the way to splitting."]}, "run_times": ["a search for a fragment's poses with the learned potential PET-MAD (149 atoms): 1,267 s on 16 vCPUs (Intel Xeon).", "a search for a step's saddles with the learned potential PET-MAD (149 atoms): 467 s on 16 vCPUs (AMD EPYC).", "rev-vdW-DF2 search for a saddle and its ends in our DFT code, with the learned potential PET-MAD choosing the steps, 2 runs (149 atoms): 2,853 to 4,037 s each on 16 vCPUs (AMD EPYC, Intel Xeon).", "rev-vdW-DF2 relaxation of a slab in our DFT code (128 atoms): 98 s on 16 vCPUs (AMD EPYC).", "rev-vdW-DF2 single point on a slab in our DFT code, with a search for lower electronic states, 3 runs (128 to 149 atoms): 168 to 441 s each on 16 vCPUs (AMD EPYC, Intel Xeon).", "r²SCAN+rVV10 single point on a slab in our DFT code, with a search for lower electronic states, 2 runs (128 to 149 atoms): 363 to 1,369 s each on 16 vCPUs (Intel Xeon).", "optB88-vdW single point on a slab in our DFT code, with a search for lower electronic states, 2 runs (128 to 149 atoms): 154 to 1,057 s each on 16 vCPUs (Intel Xeon).", "RPBE single point on a slab in our DFT code, with a search for lower electronic states, 2 runs (128 to 149 atoms): 49 to 245 s each on 16 vCPUs (AMD EPYC, Intel Xeon).", "searches for saddles and their ends with a learned potential, and not DFT (149 atoms): 15 s on one shared H100.", "rev-vdW-DF2 force constants of an adsorbate by finite differences in our DFT code, 4 runs (149 atoms): 1,997 to 7,682 s each on 16 vCPUs (AMD EPYC, Intel Xeon)."]}